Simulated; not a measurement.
{"formula": "Y6NiRh", "space_group": "Pmc2_1", "property": "relaxed structure and formation energy", "method": {"name": "r²SCAN", "program": "dft", "known_error": "On alloys and other crystals with few anions or none in our tests, it missed measured formation enthalpies by 0.05 eV per atom and volumes by 1.5% on average. Its competing phases and elements may have used any of our builds. Put on one zero, their energies agreed within 0.13 meV per atom in nine of ten, but about one magnetic run in fifty ended in another state."}, "notes": ["A learned potential took the relaxation's first steps, and DFT finished it. No distortion of lower symmetry was looked for, except any that an order of spins or orbitals brings, so the crystal may be unstable against one.", "The hull is built from a list of measured and predicted phases of these elements, in the same method. Most of those were relaxed by a learned potential and then loosely by DFT, which in a few left the potential's cell as it was.", "In our tests the cohesive energies of 22 transition metals missed by 0.4 eV per atom on average, and a compound carries its elements' errors in proportion.", "The states at the Fermi level are averaged over about 0.1 eV.", "A label such as Y1 counts that element's sites, in the structure's order.", "The formation energy is relative to hcp Y (ferromagnetic in r²SCAN, unlike the real metal; the moments lower that metal by about 40 meV per Y atom), ferromagnetic fcc Ni and fcc Rh.", "Our list of phases has no other structure of this formula, so none was compared."], "caution": "Some of these results are doubtful; see the notes after them.", "values": {"formation_energy_eV_per_atom": -0.359, "energy_above_hull_meV_per_atom": 4, "cohesive_energy_eV_per_atom": 4.71, "band_gap_eV": 0.0, "states_at_fermi_level_per_eV_per_atom": 0.94, "unenhanced_sommerfeld_coefficient_mJ_per_K2_per_mol_of_atoms": 2.21, "density_g_per_cm3": 5.34, "volume_Å3_per_atom": 27.01, "magnetic_order": "ferromagnetic", "kind_of_order_is_decided_in_this_method": true, "net_moment_μB_per_formula_unit": 1.06, "dimensions_of_bonding": 3, "is_polar": true, "nearest_neighbours_Å": {"Y–Rh": 2.71, "Y–Ni": 2.74}, "neighbours": {"Y1": "2 Ni at 2.74 and 2.84 Å (140° apart) and 10 Y at 3.57 to 3.75 Å", "Y2": "2 Rh at 2.71 and 2.85 Å (139° apart) and 10 Y at 3.57 to 3.77 Å", "Y3": "2 Ni at 2.79 and 2.85 Å (98° apart), 1 Rh at 3.45 Å and 10 Y at 3.53 to 3.72 Å", "Y4": "2 Rh at 2.82 and 2.88 Å (98° apart), 1 Ni at 3.43 Å and 10 Y at 3.56 to 3.72 Å", "Ni": "8 Y (6 at 2.74 to 2.85 and 2 at 3.43 Å)", "Rh": "8 Y (6 at 2.71 to 2.88 and 2 at 3.45 Å)"}, "lowest_mixture_of_other_formulas": [{"formula": "Y3Ni", "space_group": "Pnma", "share_of_atoms": 0.5, "formation_energy_eV_per_atom": -0.206, "structure_is_from": "the Materials Project"}, {"formula": "Y3Rh", "space_group": "Pnma", "share_of_atoms": 0.5, "formation_energy_eV_per_atom": -0.52, "structure_is_from": "the Materials Project"}], "energy_above_that_mixture_meV_per_atom": 4}, "structure": {"cell": {"a": 9.708, "b": 6.358, "c": 7.001}, "sites": [["Y", "2a", 0, 0.1064, 0], ["Y", "2b", 0.5, 0.3899, 0.0751], ["Y", "4c", 0.1817, 0.4285, 0.3654], ["Y", "4c", 0.3153, 0.0718, 0.7099], ["Ni", "2a", 0, 0.3075, 0.6534], ["Rh", "2b", 0.5, 0.1961, 0.4201]], "relaxed_in": "r²SCAN", "before_relaxation": {"source": "a guess, made by putting other elements into another crystal's structure, and relaxing or resizing it with learned potentials", "space_group": "Pmc2_1", "cell": {"a": 9.608, "b": 6.381, "c": 7.007}, "sites": [["Y", "2a", 0, 0.1046, 0], ["Y", "2b", 0.5, 0.3892, 0.0786], ["Y", "4c", 0.1814, 0.4303, 0.3668], ["Y", "4c", 0.3144, 0.071, 0.7135], ["Ni", "2a", 0, 0.3008, 0.6539], ["Rh", "2b", 0.5, 0.1985, 0.4264]]}}, "notes_on_the_results": {"notes": ["The relaxed crystal is itself among the listed phases, one built by analogy with a form of Y₆CoNi.", "DFT often gives a metal weak moments that the real one lacks, so this one's may not be real."]}, "run_times": {"relaxation_and_ground_state": ["The learned potential PET-OMat, first guess at the structure, which DFT may not use (16 atoms): 11 s on 4 vCPUs (AMD EPYC).", "r²SCAN single point, 2 runs (16 atoms): 35 s (96 k-points, light settings) and 58 s (24 k-points, spin-polarised) on 4 vCPUs (AMD EPYC).", "r²SCAN single point, 12 runs (16 atoms): from 23 s (216 k-points) to 2.5 min (96 k-points, spin-polarised, light settings) on 16 vCPUs (AMD EPYC), summing to 14 min.", "r²SCAN relaxation, 2 runs (16 atoms, 96 k-points): 20 s (5 steps) and 95 s (spin-polarised, 6 steps) on 16 vCPUs (AMD EPYC).", "r²SCAN single point with band energies (16 atoms, 240 k-points, bands at 116 k-points, spin-polarised): 2.7 min on 16 vCPUs (AMD EPYC).", "Together these used 5.0 vCPU-hours."]}}